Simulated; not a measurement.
{"formula": "Fr2TiTe3O12", "space_group": "R-3m", "property": "relaxed structure and formation energy", "method": {"name": "r²SCAN", "program": "our DFT code", "known_error": "On oxides and halides in our tests, it missed measured formation enthalpies by 0.07 eV per atom and volumes by 1% on average."}, "notes": ["A learned potential took the relaxation's first steps, and DFT finished it. No distortion of lower symmetry was looked for, except any that an order of spins or orbitals brings, so the crystal may be unstable against one.", "The values with spin–orbit coupling rest on a further run, with no atom moved. All the others leave it out. In our tests on six compounds, our DFT code and VASP differed by 0.01 eV per atom on average in the coupling's effect on the formation energy.", "The hull is built from a list of measured and predicted phases of these elements, in the same method. Most of those were relaxed by a learned potential and then loosely by DFT, which in a few left the potential's cell as it was.", "A label such as O1 counts that element's sites, in the structure's order.", "Our list of phases has no other structure of this formula, so none was compared.", "Nearly all the compounds of Fr from which the hull is built are copies of like elements' compounds, so a missing competing phase is likelier than usual.", "Francium has no stable isotope, so this crystal is radioactive.", "The gap in r²SCAN is typically 20 to 30% too narrow, by our tests."], "values": {"formation_energy_eV_per_atom": -1.694, "energy_above_hull_meV_per_atom": 0, "band_gap_eV": 2.27, "gap_is_direct": false, "least_direct_gap_eV": 2.59, "density_g_per_cm3": 6.66, "volume_Å3_per_atom": 14.8, "magnetic_order": "none", "formation_energy_with_spin_orbit_eV_per_atom": -1.682, "band_gap_with_spin_orbit_eV": 2.27, "least_direct_gap_with_spin_orbit_eV": 2.59, "dimensions_of_bonding": 3, "is_polar": false, "nearest_neighbours_Å": {"Te–O": 1.87, "Ti–O": 1.95, "Fr–O": 3.14}, "neighbours": {"Fr": "9 O (3 at 3.14, 3 at 3.15 and 3 at 3.55 Å) [9 more O at 3.68 to 3.73 Å]", "Ti": "6 O at 1.95 Å [TiO₆ octahedron]", "Te": "6 O (2 at 1.87 and 4 at 1.95 Å) [TeO₆ octahedron]", "O1": "1 Te at 1.87 Å, 1 Ti at 1.95 Å (Te–O–Ti 141°) and 1 Fr at 3.15 Å", "O2": "2 Te at 1.95 Å (136° apart) and 2 Fr at 3.14 and 3.55 Å"}, "lowest_mixture_of_other_formulas": [{"formula": "FrTe2O6", "space_group": "R-3m", "share_of_atoms": 0.667, "formation_energy_eV_per_atom": -1.271, "structure_is_by_analogy": true}, {"formula": "TiO2", "space_group": "I4_1/amd", "share_of_atoms": 0.167, "formation_energy_eV_per_atom": -3.326, "structure_is_from": "the Materials Project"}, {"formula": "Fr2TeO4", "space_group": "Pnma", "share_of_atoms": 0.13, "formation_energy_eV_per_atom": -1.484, "structure_is_by_analogy": true}, {"formula": "O2", "space_group": "C2/m", "share_of_atoms": 0.037, "formation_energy_eV_per_atom": -0.028, "structure_is_from": "the Materials Project"}], "energy_above_that_mixture_meV_per_atom": -99}, "structure": {"cell": {"a": 7.235, "c": 17.636}, "sites": [["Fr", "6c", 0, 0, 0.3709], ["Ti", "3a", 0, 0, 0], ["Te", "9d", 0.5, 0, 0.5], ["O", "18h", 0.1269, 0.8731, 0.9358], ["O", "18h", 0.1298, 0.8702, 0.1917]], "relaxed_in": "r²SCAN", "before_relaxation": {"source": "a guess, made by putting other elements into another crystal's structure, with its cell estimated from like compounds, by learned potentials and a fit to DFT's volumes", "space_group": "R-3m", "cell": {"a": 7.311, "c": 17.769}, "sites": [["Fr", "6c", 0, 0, 0.3713], ["Ti", "3a", 0, 0, 0], ["Te", "9d", 0.5, 0, 0.5], ["O", "18h", 0.127, 0.873, 0.9364], ["O", "18h", 0.1307, 0.8693, 0.1925]]}}, "notes_on_the_results": {"notes": ["Through its 6 O, Ti shares corners with 6 Te. Through its 6 O, Te shares corners with 2 Ti and 4 Te (Te–O–Te 136°). That count leaves out Fr.", "The formation energy is relative to bcc Fr (a calculated form, as the solid has never been made), ω-Ti (lower in r²SCAN than its usual form), trigonal Te and O₂ molecules.", "The TiO₂ in the mixture lies 14 meV per atom below its usual form, which is in space group P4_2/mnm (COD 9001681).", "The relaxed crystal is itself among the listed phases, one built by analogy with a form of Cs₂TiTe₃O₁₂.", "No moments survive from a start with parallel spins.", "The band gap is indirect, from a point near k = (0.25, 0.04, 1.35) to Γ. The least direct gap lies at Γ. Here k is in the reciprocal axes of the conventional cell."]}, "run_times": {"relaxation_and_ground_state": ["The learned potential PET-MAD, first guess at the structure, which DFT may not use (18 atoms): 18 s on 4 vCPUs (AMD EPYC).", "Our DFT code, r²SCAN single point, 3 runs (18 atoms): from 9 s (3×3×3 k-mesh) to 68 s (50 k-points, spin-polarised) on 4 vCPUs (Intel Xeon), summing to 1.8 min.", "Our DFT code, r²SCAN relaxation (18 atoms, 50 k-points, 5 steps): 54 s on 4 vCPUs (Intel Xeon).", "Our DFT code, r²SCAN single point with band energies, 3 runs (18 atoms, 50 k-points): from 22 s (bands at 33 k-points) to 29 s (bands at 11 k-points) on 4 vCPUs (Intel Xeon), summing to 79 s.", "Our DFT code, r²SCAN+SOC single point with band energies (18 atoms, 3×3×3 k-mesh, bands at 10 k-points): 44 s on 16 vCPUs (Intel Xeon).", "Together these used 29 vCPU-minutes."]}}